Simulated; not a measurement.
{"material": "amorphous AlNbO₄ on monolayer WS₂", "family": "amorphous insulators on monolayer channels", "design": {"channel": "WS2", "host": "Al", "guest": "Nb", "share": 0.5, "nitrogen": 0}, "what": "one periodic stack of amorphous AlNbO₄ and monolayer WS₂, with two interfaces", "formula": "Al20Nb20W12H8O84S24", "method": "A stack is periodic, with one perfect trigonal prismatic sheet of 12 formula units between the two faces of a film of the insulator. The film was melted and quenched alone by the learned potential PET-MAD, with every mass set to 25 u, and four hydrogens on each face, which extra anions balance (two H₂O in an oxide). Restraints kept it within 21 Å, the anions apart, and each hydrogen on an anion near its face. That potential, with D3's dispersion, laid the sheet on the film and set the stack's height. Then r²SCAN+rVV10 relaxed its atoms for up to about eight steps at Γ, and r²SCAN at one other k-point lined up the sheet and the film's middle by the potentials at their atoms. The insulator's edges are medians over 6 cells of the glass alone, which PET-MAD quenched and r²SCAN relaxed. They are from PBE0 with 1/ε∞ of exact exchange, in one snapshot of PET-MAD's zero-point and 300 K vibrations. The sheet is cut from the 2H crystal, as r²SCAN+rVV10 relaxes that. Its edges are the free sheet's in HSE06, each moved as spin–orbit coupling moves r²SCAN's. The code is our DFT code, but for the crystal, the spin–orbit shifts and the glass's ε∞, which are VASP's.", "check_against_measurements": {"summary": "This method failed its check, against 20 barriers for holes by photoemission on MoS₂ and WS₂ of one or more layers. A change of insulator was 1.31 eV off (root mean square), where 0.5 was allowed and predicting no change gives 1.28. The values were 1.0 eV off, and the worst, one each of TiO₂ and ZnO, 2.5 eV. Three changes of channel on silica were 0.95 eV off, against 0.57. Six conduction edges by internal photoemission were from 0.4 eV too low to 1.4 eV too high. These figures are from before hydrogen was tethered to the anions in the melt. The channel's gap, which the barrier for electrons subtracts, is unchecked, as are the density, the permittivity and the bonds.", "properties": {}}, "caveats": ["The barriers rest on the dipoles of the film's faces, which the potential and the assumed amount of hydrogen set, and the standard errors leave that out. The potential feels no long-range field, and nothing keeps a film unpolarised. So a stack's barriers are for the film's middle, between faces whose own can differ by 2 eV. An insulator that is grown on a sheet may meet it quite differently, and its screening of the sheet's gap isn't included.", "A stack has a gap if r²SCAN gives it over 0.3 eV at its one k-point. The others are averaged in, and the mean is unsound if they are the majority.", "By our own rule, a cell is partly crystallised if its cations' strongest Bragg peak is over half a perfect crystal's. Glassy ones have 0.15 to 0.4 of it, and some lie between.", "The hybrid's gaps of these glasses can miss those of real films by about 2 eV either way. Silica's is 9.9 eV against a measured 8.9 (Afanas'ev and Stesmans, 2000).", "The quick quench leaves defects in some films, such as molecules of water, or silicon with under four anions."], "against_photoemission": "This very pair wasn't compared. In the check's Al₂O₃ on monolayer WS₂, the barrier for holes is 0.32 eV above one group's measured value. This design may miss by another amount.", "this_stack": {"electron_barrier_ev": -0.366, "hole_barrier_ev": 4.144, "r2scan_gap_at_one_k_point_ev": 0.85}, "mean_of_all_stacks": {"electron_barrier_ev": 0.404, "hole_barrier_ev": 3.374, "percent_with_a_gap": 100.0}, "partly_crystallised": false, "strongest_bragg_peak_of_the_cations": 0.248, "closest_pair_across_without_hydrogen": {"atoms": "S–O", "angstrom": 2.77}, "hydrogens_on_no_anion": 0, "oxygens_with_two_or_more_hydrogens": 1, "quench_ps": 15.3, "structure_from_learned_potential": {"lattice_angstrom": [[10.97, 0.0, 0.0], [-5.485, 9.5, 0.0], [0.0, 0.0, 25.455]], "sites_fractional": [["W", 0.1885, 0.6744, 0.0678], ["S", 0.8554, 0.3416, 0.0053], ["S", 0.8561, 0.3414, 0.1274], ["W", 0.3539, 0.0075, 0.0676], ["S", 0.0222, 0.6751, 0.0065], ["S", 0.0212, 0.674, 0.129], ["W", 0.1874, 0.1735, 0.0678], ["S", 0.8538, 0.8392, 0.0066], ["S", 0.8546, 0.8425, 0.1292], ["W", 0.3544, 0.5068, 0.0683], ["S", 0.0216, 0.1738, 0.0059], ["S", 0.0199, 0.1744, 0.1286], ["W", 0.5217, 0.8406, 0.0681], ["S", 0.1903, 0.5091, 0.0062], ["S", 0.1872, 0.5072, 0.1291], ["W", 0.5206, 0.3396, 0.0677], ["S", 0.1872, 0.0067, 0.0064], ["S", 0.1875, 0.0073, 0.1293], ["W", 0.6887, 0.6739, 0.069], ["S", 0.3545, 0.3409, 0.0067], ["S", 0.3544, 0.3401, 0.1293], ["W", 0.8542, 0.0071, 0.0672], ["S", 0.5231, 0.6726, 0.0083], ["S", 0.521, 0.6741, 0.1299], ["W", 0.6881, 0.1743, 0.0666], ["S", 0.355, 0.8412, 0.0071], ["S", 0.3552, 0.8416, 0.1291], ["W", 0.8554, 0.5076, 0.0673], ["S", 0.5201, 0.1735, 0.0058], ["S", 0.5216, 0.1734, 0.1282], ["W", 0.0209, 0.841, 0.0681], ["S", 0.6876, 0.5077, 0.0069], ["S", 0.6883, 0.5056, 0.1293], ["W", 0.0222, 0.3414, 0.0668], ["S", 0.687, 0.0058, 0.0056], ["S", 0.6888, 0.0094, 0.128], ["Nb", 0.5641, 0.84, 0.2939], ["O", 0.0336, 0.0821, 0.7505], ["O", 0.5423, 0.9482, 0.6844], ["O", 0.4628, 0.4871, 0.4658], ["O", 0.0322, 0.733, 0.4779], ["O", 0.3613, 0.2599, 0.7476], ["O", 0.7411, 0.6021, 0.4771], ["O", 0.7378, 0.5257, 0.6109], ["O", 0.5757, 0.0284, 0.3066], ["O", 0.5845, 0.132, 0.6008], ["O", 0.6427, 0.8122, 0.4911], ["O", 0.3328, 0.5613, 0.5463], ["O", 0.565, 0.3394, 0.5317], ["O", 0.8376, 0.3297, 0.6419], ["O", 0.4559, 0.4015, 0.3539], ["Nb", 0.6762, 0.8605, 0.7092], ["O", 0.0159, 0.2967, 0.3766], ["O", 0.6835, 0.6266, 0.381], ["Al", 0.8772, 0.5619, 0.7647], ["O", 0.2959, 0.8796, 0.5961], ["Nb", 0.7582, 0.0357, 0.8347], ["O", 0.7542, 0.2401, 0.3817], ["Nb", 0.041, 0.5646, 0.5036], ["O", 0.817, 0.0743, 0.6734], ["Al", 0.1338, 0.9751, 0.3748], ["Al", 0.713, 0.5126, 0.5373], ["Al", 0.1526, 0.3706, 0.4231], ["O", 0.4118, 0.4343, 0.6147], ["O", 0.4895, 0.2393, 0.4211], ["Nb", 0.3, 0.6962, 0.3778], ["Nb", 0.6019, 0.6697, 0.4373], ["Nb", 0.6778, 0.1524, 0.6643], ["O", 0.4171, 0.7182, 0.912], ["O", 0.845, 0.8365, 0.4328], ["O", 0.6088, 0.8583, 0.2286], ["Al", 0.2219, 0.8707, 0.4759], ["O", 0.3855, 0.8538, 0.784], ["O", 0.9184, 0.8363, 0.2498], ["Al", 0.9934, 0.1084, 0.6857], ["Al", 0.9573, 0.9174, 0.7895], ["O", 0.827, 0.874, 0.5552], ["Nb", 0.9223, 0.4184, 0.3651], ["O", 0.6565, 0.5479, 0.2713], ["O", 0.2188, 0.6019, 0.7415], ["O", 0.7013, 0.4644, 0.7787], ["O", 0.9901, 0.757, 0.6149], ["Nb", 0.3262, 0.7074, 0.5782], ["O", 0.6049, 0.2275, 0.7108], ["O", 0.1526, 0.2733, 0.6764], ["Al", 0.6402, 0.7748, 0.5597], ["O", 0.5085, 0.723, 0.7288], ["O", 0.5994, 0.2777, 0.3125], ["O", 0.8612, 0.9446, 0.8416], ["O", 0.9917, 0.099, 0.5006], ["O", 0.9247, 0.5734, 0.6967], ["O", 0.8801, 0.1445, 0.2865], ["Al", 0.4078, 0.3416, 0.4196], ["O", 0.1067, 0.4504, 0.4738], ["Al", 0.4114, 0.4561, 0.5407], ["O", 0.803, 0.0312, 0.4289], ["Al", 0.7004, 0.1083, 0.4288], ["Al", 0.1958, 0.1967, 0.7836], ["Nb", 0.4896, 0.1265, 0.3634], ["O", 0.8097, 0.8348, 0.7426], ["Nb", 0.3519, 0.7984, 0.712], ["O", 0.8032, 0.51, 0.3608], ["O", 0.8632, 0.4865, 0.5419], ["O", 0.9174, 0.5032, 0.4392], ["O", 0.9684, 0.7492, 0.7915], ["O", 0.5383, 0.4487, 0.6913], ["Nb", 0.8763, 0.6577, 0.4168], ["O", 0.1807, 0.3428, 0.8024], ["O", 0.1754, 0.9968, 0.4445], ["Al", 0.6348, 0.4566, 0.3305], ["O", 0.01, 0.984, 0.6486], ["O", 0.2903, 0.9097, 0.8836], ["O", 0.4655, 0.6127, 0.29], ["Nb", 0.164, 0.1151, 0.5009], ["Al", 0.5635, 0.3525, 0.7411], ["O", 0.3084, 0.1349, 0.6423], ["Al", 0.8838, 0.8388, 0.6146], ["O", 0.2882, 0.277, 0.5347], ["O", 0.3009, 0.0446, 0.3459], ["Al", 0.8318, 0.9413, 0.4862], ["O", 0.1467, 0.0369, 0.8207], ["O", 0.0854, 0.5692, 0.5873], ["O", 0.2335, 0.8705, 0.6941], ["O", 0.2841, 0.5005, 0.3817], ["O", 0.8691, 0.2312, 0.8486], ["Nb", 0.7414, 0.1995, 0.2787], ["O", 0.6995, 0.7506, 0.6415], ["O", 0.3605, 0.7748, 0.3137], ["Nb", 0.331, 0.2983, 0.6691], ["Al", 0.0391, 0.2043, 0.3209], ["O", 0.5946, 0.5929, 0.5584], ["O", 0.7062, 0.0045, 0.7667], ["O", 0.2166, 0.6255, 0.8486], ["Al", 0.5998, 0.5535, 0.6332], ["O", 0.1452, 0.9873, 0.5543], ["O", 0.7045, 0.1982, 0.213], ["O", 0.5215, 0.8264, 0.5795], ["O", 0.1996, 0.3147, 0.2942], ["O", 0.5867, 0.9606, 0.8686], ["O", 0.724, 0.8717, 0.3313], ["O", 0.8914, 0.3961, 0.2938], ["O", 0.3799, 0.0231, 0.5052], ["O", 0.2684, 0.8137, 0.4181], ["O", 0.3157, 0.6793, 0.6512], ["O", 0.5256, 0.0129, 0.4073], ["O", 0.9562, 0.4692, 0.7934], ["Al", 0.8512, 0.9488, 0.379], ["O", 0.1065, 0.5778, 0.3615], ["Nb", 0.1795, 0.9274, 0.6253], ["O", 0.2344, 0.7315, 0.5136], ["Nb", 0.5481, 0.1621, 0.5293], ["O", 0.0114, 0.7937, 0.373], ["Nb", 0.1376, 0.4916, 0.7978], ["Al", 0.3418, 0.4518, 0.3227], ["O", 0.0264, 0.0507, 0.3555], ["O", 0.4935, 0.7298, 0.4026], ["O", 0.6922, 0.1631, 0.4932], ["O", 0.2257, 0.2601, 0.4336], ["Nb", 0.9174, 0.5271, 0.6262], ["Nb", 0.3772, 0.8245, 0.86], ["H", 0.6612, 0.5049, 0.239], ["H", 0.5406, 0.595, 0.2751], ["H", 0.8708, 0.89, 0.2491], ["H", 0.8469, 0.7454, 0.2628], ["H", 0.0506, 0.7659, 0.8113], ["H", 0.1974, 0.0113, 0.8457], ["H", 0.8628, 0.3102, 0.8338], ["H", 0.5093, 0.7643, 0.9275]]}, "structure_after_r2scan": {"lattice_angstrom": [[10.97, 0.0, 0.0], [-5.485, 9.5, 0.0], [0.0, 0.0, 25.455]], "sites_fractional": [["W", 0.2322, 0.6955, 0.0633], ["S", 0.8989, 0.3626, 0.0011], ["S", 0.8985, 0.3619, 0.1244], ["W", 0.398, 0.029, 0.0628], ["S", 0.0659, 0.6958, 0.0014], ["S", 0.0654, 0.6954, 0.1249], ["W", 0.2317, 0.1954, 0.0631], ["S", 0.8985, 0.8618, 0.0017], ["S", 0.8995, 0.8632, 0.1252], ["W", 0.398, 0.5285, 0.0633], ["S", 0.065, 0.1954, 0.0014], ["S", 0.0652, 0.1957, 0.1248], ["W", 0.5662, 0.8626, 0.0637], ["S", 0.2315, 0.5286, 0.0016], ["S", 0.2316, 0.5287, 0.1251], ["W", 0.5647, 0.3623, 0.0626], ["S", 0.2311, 0.0288, 0.0012], ["S", 0.232, 0.0291, 0.1248], ["W", 0.7332, 0.6957, 0.0639], ["S", 0.3979, 0.3624, 0.0013], ["S", 0.3984, 0.362, 0.1248], ["W", 0.8987, 0.0289, 0.0631], ["S", 0.5677, 0.6954, 0.003], ["S", 0.5652, 0.6949, 0.1253], ["W", 0.7318, 0.1958, 0.0627], ["S", 0.3996, 0.8627, 0.0022], ["S", 0.399, 0.863, 0.125], ["W", 0.8991, 0.5289, 0.0631], ["S", 0.5647, 0.1955, 0.0009], ["S", 0.5639, 0.1957, 0.1236], ["W", 0.0655, 0.8624, 0.0632], ["S", 0.7326, 0.5297, 0.0017], ["S", 0.7318, 0.5275, 0.1251], ["W", 0.0652, 0.3624, 0.0631], ["S", 0.7322, 0.0285, 0.0013], ["S", 0.7329, 0.0303, 0.1246], ["Nb", 0.5489, 0.8358, 0.2948], ["O", 0.0214, 0.0747, 0.7512], ["O", 0.5292, 0.9435, 0.686], ["O", 0.4522, 0.4807, 0.4668], ["O", 0.0191, 0.7255, 0.4794], ["O", 0.3473, 0.2538, 0.7482], ["O", 0.7306, 0.5992, 0.4793], ["O", 0.7249, 0.5193, 0.6123], ["O", 0.561, 0.0261, 0.3064], ["O", 0.5701, 0.1251, 0.6015], ["O", 0.6313, 0.8069, 0.4928], ["O", 0.3212, 0.5553, 0.5472], ["O", 0.5516, 0.3341, 0.5331], ["O", 0.8244, 0.3222, 0.6427], ["O", 0.4486, 0.3993, 0.3553], ["Nb", 0.6655, 0.8572, 0.7112], ["O", 0.0038, 0.2905, 0.3785], ["O", 0.6754, 0.6278, 0.3824], ["Al", 0.8636, 0.5569, 0.7653], ["O", 0.285, 0.8743, 0.5974], ["Nb", 0.7482, 0.0304, 0.8377], ["O", 0.7402, 0.2317, 0.3826], ["Nb", 0.0273, 0.5578, 0.5043], ["O", 0.8037, 0.0675, 0.6746], ["Al", 0.122, 0.9697, 0.3758], ["Al", 0.7004, 0.507, 0.5387], ["Al", 0.1427, 0.365, 0.424], ["O", 0.3994, 0.4292, 0.6157], ["O", 0.4806, 0.233, 0.4218], ["Nb", 0.2867, 0.69, 0.3797], ["Nb", 0.5905, 0.6649, 0.4387], ["Nb", 0.6618, 0.1439, 0.6653], ["O", 0.4124, 0.6969, 0.9038], ["O", 0.8348, 0.8325, 0.4343], ["O", 0.6011, 0.8611, 0.2305], ["Al", 0.2085, 0.8645, 0.4774], ["O", 0.3733, 0.8441, 0.7852], ["O", 0.914, 0.844, 0.2634], ["Al", 0.981, 0.1019, 0.6864], ["Al", 0.9453, 0.911, 0.7911], ["O", 0.8155, 0.8683, 0.5567], ["Nb", 0.9089, 0.4105, 0.3666], ["O", 0.6448, 0.5444, 0.2716], ["O", 0.2055, 0.5958, 0.7426], ["O", 0.6873, 0.4604, 0.7788], ["O", 0.979, 0.751, 0.6161], ["Nb", 0.3139, 0.701, 0.5795], ["O", 0.5905, 0.2209, 0.7113], ["O", 0.139, 0.2675, 0.6772], ["Al", 0.6285, 0.7691, 0.5614], ["O", 0.4964, 0.718, 0.729], ["O", 0.5878, 0.2724, 0.3128], ["O", 0.8477, 0.9365, 0.8429], ["O", 0.9807, 0.0933, 0.5028], ["O", 0.9123, 0.5677, 0.6972], ["O", 0.8698, 0.14, 0.2894], ["Al", 0.399, 0.3349, 0.4203], ["O", 0.0958, 0.4459, 0.4745], ["Al", 0.3999, 0.4502, 0.5413], ["O", 0.7919, 0.0263, 0.4312], ["Al", 0.6868, 0.1005, 0.4297], ["Al", 0.1822, 0.1907, 0.7849], ["Nb", 0.4795, 0.119, 0.3629], ["O", 0.7968, 0.8274, 0.744], ["Nb", 0.3378, 0.7894, 0.7141], ["O", 0.7878, 0.503, 0.3628], ["O", 0.8499, 0.4797, 0.5433], ["O", 0.9005, 0.495, 0.441], ["O", 0.9555, 0.743, 0.7925], ["O", 0.5248, 0.4406, 0.6917], ["Nb", 0.8632, 0.6523, 0.4179], ["O", 0.1678, 0.3374, 0.8024], ["O", 0.1615, 0.99, 0.446], ["Al", 0.6237, 0.4496, 0.3295], ["O", 0.9972, 0.9769, 0.6497], ["O", 0.2799, 0.899, 0.8864], ["O", 0.4548, 0.6092, 0.2914], ["Nb", 0.1527, 0.1091, 0.5022], ["Al", 0.5483, 0.3456, 0.7423], ["O", 0.2945, 0.1288, 0.6432], ["Al", 0.8714, 0.8313, 0.6159], ["O", 0.2766, 0.2713, 0.5359], ["O", 0.2894, 0.0395, 0.3473], ["Al", 0.8207, 0.9358, 0.4878], ["O", 0.1337, 0.0312, 0.8219], ["O", 0.0727, 0.5621, 0.5885], ["O", 0.2201, 0.8631, 0.6952], ["O", 0.2731, 0.4947, 0.3826], ["O", 0.8649, 0.2275, 0.847], ["Nb", 0.7326, 0.1949, 0.2786], ["O", 0.6872, 0.7443, 0.6425], ["O", 0.3457, 0.7696, 0.316], ["Nb", 0.3177, 0.2932, 0.6701], ["Al", 0.0288, 0.1978, 0.3227], ["O", 0.5822, 0.5871, 0.5597], ["O", 0.6948, 0.9963, 0.7691], ["O", 0.1995, 0.6204, 0.8482], ["Al", 0.5865, 0.5474, 0.6344], ["O", 0.1345, 0.9803, 0.5553], ["O", 0.7098, 0.1983, 0.2125], ["O", 0.5096, 0.8212, 0.5806], ["O", 0.1906, 0.3078, 0.2973], ["O", 0.5754, 0.9589, 0.8695], ["O", 0.7044, 0.8705, 0.3354], ["O", 0.8792, 0.3935, 0.2959], ["O", 0.3661, 0.0186, 0.5063], ["O", 0.2562, 0.8086, 0.4199], ["O", 0.3036, 0.6722, 0.6522], ["O", 0.5132, 0.0047, 0.4079], ["O", 0.941, 0.463, 0.7933], ["Al", 0.8381, 0.9439, 0.3805], ["O", 0.0925, 0.5704, 0.3645], ["Nb", 0.1679, 0.921, 0.6268], ["O", 0.2212, 0.725, 0.5152], ["Nb", 0.535, 0.1569, 0.5298], ["O", 0.0018, 0.7867, 0.3755], ["Nb", 0.121, 0.4835, 0.7992], ["Al", 0.3331, 0.448, 0.3239], ["O", 0.0141, 0.0449, 0.3582], ["O", 0.4779, 0.7214, 0.4055], ["O", 0.6787, 0.1575, 0.494], ["O", 0.2165, 0.2547, 0.4346], ["Nb", 0.9036, 0.518, 0.6271], ["Nb", 0.3678, 0.8161, 0.8617], ["H", 0.6528, 0.5079, 0.2381], ["H", 0.5296, 0.5924, 0.2755], ["H", 0.8664, 0.8885, 0.2474], ["H", 0.84, 0.747, 0.2665], ["H", 0.0331, 0.7559, 0.8146], ["H", 0.1824, 0.0073, 0.8483], ["H", 0.8466, 0.3024, 0.8361], ["H", 0.4968, 0.7351, 0.925]]}, "definitions": "The barrier for holes is the channel's valence edge less the insulator's, and that for electrons is the insulator's conduction edge less the channel's. By our own rule, the glass's valence edge passes over one filled level for every 20 anions, which in oxides usually puts it 0.2 to 0.7 eV under the highest, and with nitrogen can put it further. Its conduction edge passes over up to as many empty levels that are spread over fewer than ten atoms.", "run_times": ["r²SCAN and HSE06 on the channel in our DFT code, 2 runs (3 to 12 atoms): 22 to 28 s each on 16 vCPUs (AMD EPYC, Intel Xeon).", "melt, quench and vibrations of the glass with PET-MAD, 6 runs (108 atoms): 1,263 to 2,820 s each on 4 vCPUs (AMD EPYC, Intel Xeon).", "r²SCAN relaxation of the glass in our DFT code, 6 runs (108 atoms): 169 to 514 s each on 16 vCPUs (AMD EPYC, Intel Xeon).", "levels of the glass in our DFT code, once with HSE06 and twice with dielectric-dependent PBE0, 6 runs (108 atoms): 266 to 486 s each on 16 vCPUs (AMD EPYC, Intel Xeon).", "melt and quench of the film with PET-MAD, 16 runs (132 atoms): 2,175 to 5,385 s each on 4 vCPUs (AMD EPYC).", "relaxation of the sheet on the film with PET-MAD and D3, 16 runs (168 atoms): 297 to 723 s each on 4 vCPUs (AMD EPYC, Intel Xeon).", "r²SCAN+rVV10 relaxation of the stack in our DFT code, 16 runs (168 atoms): 68 to 136 s each on 16 vCPUs (AMD EPYC, Intel Xeon)."]}